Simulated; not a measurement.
{"formula": "CuTa2O6", "space_group": "Pmmm", "property": "electric field gradients and quadrupole couplings", "method": {"name": "r²SCAN+U (U = 3 eV on Cu)", "program": "dft", "known_error": "In our tests on 74 crystals, none a known magnet or with a U, 83 quadrupole couplings lay typically 10% from the measured ones, but small ones can be far off, and in four salts with nearly degenerate d orbitals Fe's Mössbauer splittings were mostly 1.6 to 3 times too large."}, "notes": ["The gradients are for atoms at rest. Vzz is the tensor's principal value of largest size. A coupling is the size of eQVzz/h, for the isotope's tabulated quadrupole moment Q (Stone, IAEA, INDC(NDS)-0833, 2021). A site's number counts its element's sites in the structure's order.", "Spin–orbit coupling is left out, which can move the gradients at and beside Ta. In our tests it moved some heavy elements' by next to nothing, and Bi's in Bi₂Se₃ by over half.", "The gradients are those of the magnetic state, whose order, uneven filling of the orbitals or slight distortion can give a site a gradient or an asymmetry that the structure's symmetry forbids. Where it makes a site's atoms differ, the largest is given. An NQR line leaves out the hyperfine field of that order, which would split it.", "The remaining notes are on the crystal's structure and ground state.", "In our tests on ten oxides and oxychlorides of divalent Cu, the gap in r²SCAN with a U missed measured ones by 0.4 eV on average, and was from 1.0 too narrow to 0.4 too wide.", "r²SCAN+U can choose the wrong magnetic order, or give one to a crystal that really has none."], "caution": "The crystal's structure or ground state is in some doubt; see the notes after the results.", "structure": {"cell": {"a": 7.505, "b": 7.536, "c": 15.048}, "sites": [["Cu", "1a", 0, 0, 0], ["Cu", "1b", 0.5, 0, 0], ["Cu", "1c", 0, 0, 0.5], ["Cu", "1g", 0, 0.5, 0.5], ["Cu", "2r", 0, 0.5, 0.2516], ["Cu", "2s", 0.5, 0, 0.2475], ["Ta", "8A", 0.2507, 0.2559, 0.1255], ["Ta", "8A", 0.2556, 0.2489, 0.3761], ["O", "4u", 0, 0.179, 0.4039], ["O", "4u", 0, 0.1816, 0.0944], ["O", "4v", 0.5, 0.296, 0.1483], ["O", "4v", 0.5, 0.3067, 0.3522], ["O", "4w", 0.3057, 0, 0.1606], ["O", "4w", 0.3093, 0, 0.3398], ["O", "4x", 0.1844, 0.5, 0.4065], ["O", "4x", 0.2049, 0.5, 0.0969], ["O", "4y", 0.313, 0.1844, 0], ["O", "4z", 0.2989, 0.2038, 0.5], ["O", "8A", 0.1804, 0.3103, 0.2506]], "relaxed_in": "r²SCAN+U (U = 3 eV on Cu)", "starting_structure": "a calculated one from the Materials Project"}, "values": {"sites": {"Cu1": {"Vzz_1e21_V_per_m2": -13.1, "asymmetry": 0.02, "Vzz_axis": "along a", "isotope": "63Cu", "quadrupole_coupling_size_MHz": 69.6, "highest_NQR_line_MHz": 34.8}, "Cu2": {"Vzz_1e21_V_per_m2": -12.7, "asymmetry": 0.01, "Vzz_axis": "along c", "isotope": "63Cu", "quadrupole_coupling_size_MHz": 67.6, "highest_NQR_line_MHz": 33.8}, "Cu3": {"Vzz_1e21_V_per_m2": -12.4, "asymmetry": 0.05, "Vzz_axis": "along a", "isotope": "63Cu", "quadrupole_coupling_size_MHz": 66.2, "highest_NQR_line_MHz": 33.1}, "Cu4": {"Vzz_1e21_V_per_m2": -12.6, "asymmetry": 0.02, "Vzz_axis": "along b", "isotope": "63Cu", "quadrupole_coupling_size_MHz": 67.3, "highest_NQR_line_MHz": 33.6}, "Cu5": {"Vzz_1e21_V_per_m2": -12.4, "asymmetry": 0.03, "Vzz_axis": "along c", "isotope": "63Cu", "quadrupole_coupling_size_MHz": 65.9, "highest_NQR_line_MHz": 33.0}, "Cu6": {"Vzz_1e21_V_per_m2": -12.4, "asymmetry": 0.06, "Vzz_axis": "along b", "isotope": "63Cu", "quadrupole_coupling_size_MHz": 66.1, "highest_NQR_line_MHz": 33.0}, "Ta1": {"Vzz_1e21_V_per_m2": 12.8, "asymmetry": 0.27, "isotope": "181Ta", "quadrupole_coupling_size_MHz": 982, "highest_NQR_line_MHz": 209}, "Ta2": {"Vzz_1e21_V_per_m2": 12.9, "asymmetry": 0.27, "isotope": "181Ta", "quadrupole_coupling_size_MHz": 985, "highest_NQR_line_MHz": 209}, "O1": {"Vzz_1e21_V_per_m2": -3.95, "asymmetry": 0.77, "isotope": "17O", "quadrupole_coupling_size_MHz": 2.44, "highest_NQR_line_MHz": 0.671}, "O2": {"Vzz_1e21_V_per_m2": -4.19, "asymmetry": 0.67, "isotope": "17O", "quadrupole_coupling_size_MHz": 2.6, "highest_NQR_line_MHz": 0.726}, "O3": {"Vzz_1e21_V_per_m2": -1.6, "asymmetry": 0.51, "isotope": "17O", "quadrupole_coupling_size_MHz": 0.988, "highest_NQR_line_MHz": 0.284}, "O4": {"Vzz_1e21_V_per_m2": -1.0, "asymmetry": 0.52, "isotope": "17O", "quadrupole_coupling_size_MHz": 0.619, "highest_NQR_line_MHz": 0.177}, "O5": {"Vzz_1e21_V_per_m2": -4.21, "asymmetry": 0.77, "isotope": "17O", "quadrupole_coupling_size_MHz": 2.61, "highest_NQR_line_MHz": 0.716}, "O6": {"Vzz_1e21_V_per_m2": -4.58, "asymmetry": 0.57, "isotope": "17O", "quadrupole_coupling_size_MHz": 2.83, "highest_NQR_line_MHz": 0.805}, "O7": {"Vzz_1e21_V_per_m2": -4.49, "asymmetry": 0.59, "isotope": "17O", "quadrupole_coupling_size_MHz": 2.78, "highest_NQR_line_MHz": 0.787}, "O8": {"Vzz_1e21_V_per_m2": -1.09, "asymmetry": 0.57, "isotope": "17O", "quadrupole_coupling_size_MHz": 0.677, "highest_NQR_line_MHz": 0.192}, "O9": {"Vzz_1e21_V_per_m2": -4.57, "asymmetry": 0.6, "isotope": "17O", "quadrupole_coupling_size_MHz": 2.83, "highest_NQR_line_MHz": 0.8}, "O10": {"Vzz_1e21_V_per_m2": -1.69, "asymmetry": 0.37, "isotope": "17O", "quadrupole_coupling_size_MHz": 1.05, "highest_NQR_line_MHz": 0.306}, "O11": {"Vzz_1e21_V_per_m2": -4.62, "asymmetry": 0.65, "isotope": "17O", "quadrupole_coupling_size_MHz": 2.86, "highest_NQR_line_MHz": 0.803}}}, "ground_state": {"method": "r²SCAN+U", "program": "dft", "energy_above_hull_meV_per_atom": 0, "magnetic_order": "ferrimagnetic"}, "notes_on_the_results": {"notes": ["By Löwdin's projections, Cu1's d orbitals hold 9.26 electrons, and dxy + dx²−y² − (dxz + dyz)/2 − dz² is −0.66, with z along the axis of Vzz; Cu2's d orbitals hold 9.26 electrons, and dxy + dx²−y² − (dxz + dyz)/2 − dz² is −0.66, with z along the axis of Vzz; Cu4's d orbitals hold 9.26 electrons, and dxy + dx²−y² − (dxz + dyz)/2 − dz² is −0.66, with z along the axis of Vzz. These counts move charge from anions to cations, so they compare only between sites with like neighbours, and to about 0.03 electron. A positive imbalance makes Vzz more positive, but uneven p orbitals, which aren't counted, often outweigh it.", "The remaining notes are on the crystal's structure and ground state.", "The electrons with a U may settle in several states, and this is the lowest that a search found in this cell."]}, "run_times": {"this_property": ["r²SCAN+U single point with electric field gradients (72 atoms, 64 k-points, spin-polarised): 6.9 min on 16 vCPUs (Intel Xeon).", "r²SCAN+U single point (72 atoms, 64 k-points, spin-polarised): 10 min on 16 vCPUs (Intel Xeon).", "Together these used 4.6 vCPU-hours."]}}